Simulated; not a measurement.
{"formula": "Ba2V2Te2O11", "space_group": "P2_1/m", "property": "surface energy and band edges", "of": {"face": "(0 0 1)", "termination": "O, with V at 1.63 Å, 2 O at 2.25 Å, O at 2.39 Å, BaO at 3.16 Å and 2 Te at 4.05 Å beneath it as cut"}, "method": {"name": "r²SCAN on a slab, with HSE06 for the band edges that are marked so", "program": "dft", "known_error": "In our tests on ten faces, ionisation energies were on average 0.4 eV off in HSE06 and 0.8 in r²SCAN, and up to 1.1 and 1.7 too low (MgO), and seven faces' affinities 0.3 and 0.4 eV off on average, and up to 0.9 and 1.2; the surface energy is untested."}, "notes": ["The band edges are the crystal's own, and leave out the face's states in the gap.", "The cut isn't flat, but goes round some atoms.", "The cut breaks 13.8 Ba–O (2.66 to 3.10 Å) bonds per nm², for the two new faces together.", "The slab is bare and stoichiometric. A learned potential (PET-OMat) chose its cut and starting positions, from which r²SCAN relaxed it, with its middle held. A reconstruction may have been missed.", "The values leave out spin–orbit coupling.", "The remaining notes are on the crystal's structure and ground state.", "In our tests on thirteen oxides of pentavalent V, the gap in r²SCAN was from 13% narrower than the measured one to 30% wider, and more often wider."], "structure": {"cell": {"a": 7.525, "b": 7.684, "c": 9.629, "beta": 93.81}, "sites": [["Ba", "2e", 0.1313, 0.25, 0.3556], ["Ba", "2e", 0.8662, 0.25, 0.9275], ["V", "2e", 0.3887, 0.25, 0.0754], ["V", "2e", 0.6854, 0.25, 0.5131], ["Te", "4f", 0.289, 0.0359, 0.7382], ["O", "2e", 0.1959, 0.25, 0.6464], ["O", "2e", 0.3385, 0.25, 0.8896], ["O", "2e", 0.4846, 0.25, 0.4346], ["O", "2e", 0.6145, 0.25, 0.1175], ["O", "2e", 0.6787, 0.25, 0.6832], ["O", "4f", 0.082, 0.5195, 0.8195], ["O", "4f", 0.1949, 0.5676, 0.5507], ["O", "4f", 0.2957, 0.0751, 0.1422]], "relaxed_in": "r²SCAN", "starting_structure": "a measured one from the Crystallography Open Database", "slab": {"atoms": 102, "thickness_A": 28.8, "surface_cell": {"a": 7.53, "b": 7.68, "gamma": 90.0}}}, "values": {"surface_energy_J_per_m2": 0.48, "ionisation_energy_eV": 8.22, "electron_affinity_eV": 4.67, "ionisation_energy_hse06_eV": 8.79, "electron_affinity_hse06_eV": 4.21, "gap_at_face_eV": 3.35, "filled_surface_states_above_valence_top_eV": 0.2, "tensile_surface_stress_averaged_over_directions_N_per_m": 0.3, "outer_atoms_move_out_from_slab_middle_A": {"O": -0.06}}, "ground_state": {"method": "r²SCAN", "program": "dft", "energy_above_hull_meV_per_atom": 2, "magnetic_order": "none"}, "run_times": {"this_property": ["The learned potential PET-OMat, first guess at the structure, which DFT may not use (34 atoms): 15 s on 4 vCPUs (AMD EPYC).", "The learned potential PET-OMat, screening and relaxations of candidate slabs, 5 runs: from 3.3 min (at most 128 atoms, 1 face) to 24 min (at most 128 atoms, 13 faces) on 16 vCPUs (AMD EPYC), summing to 41 min.", "r²SCAN relaxation in a fixed cell (68 atoms, 9 k-points, cell with vacuum, 10 steps): 6 s on one H100 GPU.", "r²SCAN relaxation in a fixed cell, 5 runs (cell with vacuum): from 31 s (68 atoms, 6 k-points, 9 steps) to 90 s (102 atoms, 9 k-points, 8 steps) on 16 vCPUs (AMD EPYC), summing to 5.6 min.", "r²SCAN relaxation in a fixed cell (68 atoms, 6 k-points, cell with vacuum, 10 steps): 6.1 min on 4 vCPUs (Intel Xeon Platinum 8259CL).", "r²SCAN single point, 6 runs: from 26 s (34 atoms, 3×3×3 k-mesh) to 3.0 min (68 atoms, 9 k-points, cell with vacuum) on 4 vCPUs, summing to 8.8 min.", "r²SCAN single point, 7 runs (cell with vacuum): from 18 s (68 atoms, 4 k-points) to 45 s (102 atoms, 9 k-points) on 16 vCPUs (AMD EPYC), summing to 3.7 min.", "r²SCAN single point with band energies, 3 runs (102 atoms, 9 k-points, cell with vacuum): from 99 s to 1.8 min (both of those: bands at 14 k-points) on 16 vCPUs (AMD EPYC), summing to 5.1 min.", "r²SCAN single point with band energies, 2 runs (34 atoms, bands at 1 k-point): 14 s (12 k-points) and 17 s (18 k-points) on 4 vCPUs (AMD EPYC).", "HSE06 single point with band energies (34 atoms, 12 k-points, bands at 2 k-points): 38 s on 16 vCPUs (AMD EPYC).", "HSE06 single point, 3 runs (68 atoms, 4 k-points, cell with vacuum): 1.8 to 2.7 min each on 16 vCPUs (AMD EPYC), summing to 6.6 min.", "Together these used 18 vCPU-hours and 6 s of an H100.", "These runs were for 4 cuts of its faces together."]}}